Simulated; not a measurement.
{"material": "LuRh3C", "space_group": "Pm-3m (221)", "method": "Plane-wave PAW DFT in our DFT code, on a perfect, fully ordered crystal, which may really be disordered, or stable only at another pressure or temperature. The main method, r²SCAN, relaxed it at 0 K within its space group, and searched its primitive cell for a lower electronic or magnetic state. Its Fermi surface is in r²SCAN, PBEsol, LAK (the meta-GGA of Lebeda, Aschebrock and Kümmel), HSE06 and r²SCAN with spin–orbit coupling, all from that structure and any moments, with no further search. Spin–orbit coupling is left out unless it's named. The interpolated bands were cut into sheets at a row of energies, for a thermal mean at 295 K, and Chambers's formula was summed over the electrons' semiclassical orbits on them, without magnetic breakdown. Except in any section on phonons, the scattering isn't calculated. Every state is assumed to have either the same mean free path λ or the same relaxation time, whose size then cancels from the weak-field Hall coefficient. In PBEsol the sheets are the program's coarser ones, since the run with the usual ones failed. The Hall tensors for assumed scattering in PBEsol, at 295 K, and any bands' parts of them, come instead from further runs, in which our own code summed the weak-field limit of Chambers's formula over the sheets' triangles, with no orbits. Those sheets were cut at the usual accuracy.", "definitions": "The Hall tensor R is that of E = (R B) × J, and is negative for electrons. Its mean is a third of its trace. The Hall density is 1/|eR|, from that mean, and counts the carriers only for a single round pocket. ρλ is the resistivity times an equal path, and its mean is that of the mean conductivity. The Hall mobility is the size of the mean R over the mean resistivity, so in an anisotropic metal it mixes directions. It's left out where the anisotropy is extreme, or puts it above the mobility for every choice of axes. The ballistic conductance is per area of the named plane. x lies along a, y in the plane of a and b, and z at right angles to both.", "tests": "Our tests, as shares of a Hall tensor's largest component (or of 0.5e-10 m³/C, if that is more), for assumed scattering: in the main method, finer meshes and sheets moved about 4,000 metals' tensors at 0 K by a median 0.3%, about one in 100 by over 10%, and the worst by 56%. Our own sum over the triangles stands in for the orbits where the usual sheets failed, where ρλ differs over tenfold between directions, or where the tensors at 0 and 295 K lie very far apart. In PBEsol, VASP with BoltzTraP2 repeated 131 cells of up to 8 atoms within a median 2.5% for equal paths and 5% for equal times, though a tenth were over about 20% off, and the worst 73%. The finer settings moved the mean transverse magnetoresistance at 100 T nm by a median 0.3% of itself and up to 20%, where it's over 0.001%. HSE06's k-mesh is twice as coarse as the others', and neither it nor the phonons' meshes were tested.", "lab_check": "Our Hall coefficients missed their lab check, which was fixed beforehand for equal paths. In 15 nonmagnetic compounds at room temperature, two of them silicides and none an aluminide, the main method's differed from the measured ones by a median 59%, with one sign wrong, and 5 of 14 elements' signs were wrong too. For equal times the compounds' differed by 57%, with no sign wrong. With the phonons' own scattering they differed by 39%, with no sign wrong, in the 14 that gave a value. Most of the measurements are of films or were read off figures, and three doubtful ones were left out. Other studies of three of our worst misses, which we looked for only afterwards, differ from those used by up to tenfold and lie nearer to ours, so these figures may overstate our errors up to twofold.", "series": ["Crystals in Pm-3m with 1 C, 3 Rh and 1 X in the primitive cell: Hall coefficients"], "doubts": ["Some of these results are doubtful; see the notes after them."], "with_the_phonons'_scattering": "Its phonons weren't calculated, so its stability is unchecked too.", "Hall_coefficient_at_295_K_for_assumed_scattering_1e-10_m3_C": {"r²SCAN": {"equal_mean_free_paths": -15.5, "equal_relaxation_times": 73.6}, "PBEsol": {"equal_mean_free_paths": -14.4, "equal_relaxation_times": 78.9}, "LAK": {"equal_mean_free_paths": -15.2, "equal_relaxation_times": 67.7}, "HSE06": {"equal_mean_free_paths": -17.4, "equal_relaxation_times": 67.6}, "r²SCAN with spin–orbit coupling": {"equal_mean_free_paths": -14.5, "equal_relaxation_times": 89.5}}, "its_mean_for_equal_paths": {"sign": "All 5 methods with a value have it negative, though they share that assumption.", "range_across_methods_1e-10_m3_C": 3.0, "as_percent_of_their_mean_size": 19.0, "equal_times_give_the_opposite_sign_in": ["r²SCAN", "PBEsol", "LAK", "HSE06", "r²SCAN with spin–orbit coupling"]}, "by_band_in_r²SCAN_for_equal_paths": {"about": "The bands near the Fermi level, upwards in energy, but for those with next to no part. Two that a screw axis sticks together on a face of the zone count as one.", "bands": [{"percent_of_the_conductivity": 0.0, "part_of_the_mean_Hall_coefficient_1e-10_m3_C": 0.057}, {"percent_of_the_conductivity": 45.6, "part_of_the_mean_Hall_coefficient_1e-10_m3_C": 34.2}, {"percent_of_the_conductivity": 28.4, "part_of_the_mean_Hall_coefficient_1e-10_m3_C": -25.2}, {"percent_of_the_conductivity": 26.0, "part_of_the_mean_Hall_coefficient_1e-10_m3_C": -24.6}]}, "magnetoresistance": {"about": "The rise of the resistivity in a field, in % and to no finer than 0.001, for equal paths. It depends only on the field times the path. A mean is over fields and currents along x, y and z. These values have no lab check.", "transverse_mean": {"r²SCAN": {"100 T nm": 1.3, "1000 T nm": 72.0}, "PBEsol": {"100 T nm": 1.6, "1000 T nm": 75.0}, "LAK": {"100 T nm": 1.2, "1000 T nm": 68.0}, "HSE06": {"100 T nm": 1.1, "1000 T nm": 69.0}, "r²SCAN with spin–orbit coupling": {"100 T nm": 1.3, "1000 T nm": 75.0}}, "longitudinal_mean": {"r²SCAN": {"100 T nm": 0.16, "1000 T nm": 1.6}, "PBEsol": {"100 T nm": 0.26, "1000 T nm": 2.6}, "LAK": {"100 T nm": 0.12, "1000 T nm": 1.3}, "HSE06": {"100 T nm": 0.098, "1000 T nm": 1.0}, "r²SCAN with spin–orbit coupling": {"100 T nm": 0.12, "1000 T nm": 1.3}}}, "Fermi_surface": {"r²SCAN": {"rho_lambda_1e-16_ohm_m2": 104.0, "mean_speed_1e5_m_s": 5.18, "ballistic_conductance_1e15_S_m2": {"(001)": 0.0776, "(110)": 0.0685, "(111)": 0.0686}}, "PBEsol": {"rho_lambda_1e-16_ohm_m2": 105.0, "mean_speed_1e5_m_s": 4.87, "ballistic_conductance_1e15_S_m2": {"(001)": 0.0765, "(110)": 0.068, "(111)": 0.0679}}, "LAK": {"rho_lambda_1e-16_ohm_m2": 99.9, "mean_speed_1e5_m_s": 5.27, "ballistic_conductance_1e15_S_m2": {"(001)": 0.0809, "(110)": 0.0713, "(111)": 0.0714}}, "HSE06": {"rho_lambda_1e-16_ohm_m2": 106.0, "mean_speed_1e5_m_s": 5.84, "ballistic_conductance_1e15_S_m2": {"(001)": 0.0762, "(110)": 0.067, "(111)": 0.0673}}, "r²SCAN with spin–orbit coupling": {"rho_lambda_1e-16_ohm_m2": 116.0, "mean_speed_1e5_m_s": 4.8, "ballistic_conductance_1e15_S_m2": {"(001)": 0.0699, "(110)": 0.0614, "(111)": 0.0617}}}, "at_0_K": {"Hall_coefficient_1e-10_m3_C": {"r²SCAN": {"equal_mean_free_paths": -18.8, "equal_relaxation_times": 75.4}, "PBEsol": {"equal_mean_free_paths": -20.7, "equal_relaxation_times": 82.5}, "LAK": {"equal_mean_free_paths": -17.5, "equal_relaxation_times": 68.9}, "HSE06": {"equal_mean_free_paths": -18.4, "equal_relaxation_times": 68.2}, "r²SCAN with spin–orbit coupling": {"equal_mean_free_paths": -19.6, "equal_relaxation_times": 93.0}}, "largest_change_of_a_component_with_finer_meshes_and_sheets_in_r²SCAN": {"equal_mean_free_paths": {"1e-10_m3_C": 0.081, "percent_of_the_largest_component": 0.4}, "equal_relaxation_times": {"1e-10_m3_C": 0.099, "percent_of_the_largest_component": 0.1}}}, "copper_calculated_likewise": {"Hall_coefficient_at_295_K_1e-10_m3_C": {"with_the_phonons'_scattering": {"r²SCAN": -0.399, "PBEsol": -0.389, "RPBE": -0.477}, "equal_mean_free_paths": {"r²SCAN": -0.357, "PBEsol": -0.358, "LAK": -0.35, "HSE06": -0.375}, "equal_relaxation_times": {"r²SCAN": -0.452, "PBEsol": -0.453, "LAK": -0.444, "HSE06": -0.472}}, "transverse_magnetoresistance_at_100_T_nm_percent": {"r²SCAN": 0.027, "PBEsol": 0.027, "LAK": 0.027, "HSE06": 0.028}}, "structure_in_r²SCAN": {"conventional_cell": {"lengths_A": [4.1184, 4.1184, 4.1184], "angles_deg": [90.0, 90.0, 90.0]}, "primitive_vectors_A": [[4.1184, 0.0, 0.0], [0.0, 4.1184, 0.0], [0.0, 0.0, 4.1184]], "fractional_sites": [["Lu", 0.0, 0.0, 0.0], ["Rh", 0.0, 0.5, 0.5], ["Rh", 0.5, 0.0, 0.5], ["Rh", 0.5, 0.5, 0.0], ["C", 0.5, 0.5, 0.5]]}, "notes_on_the_results": {"doubts": ["The mean Hall coefficient's sign depends on the scattering: r²SCAN's for equal paths is the opposite of that for equal times, and so may be wrong.", "In r²SCAN its bands' parts of the mean Hall coefficient for equal paths nearly cancel, so unequal scattering could change even its sign."]}, "run_times": ["r²SCAN relaxation of the crystal, with a search for lower electronic states, in our DFT code (5 atoms): 47 s on 32 vCPUs (Intel Xeon).", "r²SCAN Fermi sheets at 295 K, with their orbits in a magnetic field, in our DFT code (5 atoms): 132 s on 16 vCPUs (AMD EPYC).", "r²SCAN Fermi sheets at 0 K, with their orbits in a magnetic field, in our DFT code, 2 runs (5 atoms): 7 to 12 s each on 16 vCPUs (AMD EPYC, Intel Xeon).", "PBEsol Fermi sheets at 295 K, with their orbits in a magnetic field, in our DFT code, in which at least one calculation stopped for want of memory: 15 s on 16 vCPUs (AMD EPYC).", "PBEsol Fermi sheets at 295 K, with their orbits in a magnetic field, in our DFT code (5 atoms): 10 s on 16 vCPUs (AMD EPYC).", "PBEsol Fermi sheets at 0 K, with their orbits in a magnetic field, in our DFT code (5 atoms): 10 s on 16 vCPUs (Intel Xeon).", "LAK Fermi sheets at 295 K, with their orbits in a magnetic field, in our DFT code (5 atoms): 34 s on 16 vCPUs (Intel Xeon).", "LAK Fermi sheets at 0 K, with their orbits in a magnetic field, in our DFT code (5 atoms): 15 s on 16 vCPUs (Intel Xeon).", "HSE06 Fermi sheets at 295 K, with their orbits in a magnetic field, in our DFT code (5 atoms): 25 s on 16 vCPUs (AMD EPYC).", "HSE06 Fermi sheets at 0 K, with their orbits in a magnetic field, in our DFT code (5 atoms): 15 s on 16 vCPUs (AMD EPYC).", "r²SCAN with spin–orbit coupling Fermi sheets at 295 K, with their orbits in a magnetic field, in our DFT code (5 atoms): 54 s on 16 vCPUs (Intel Xeon).", "r²SCAN with spin–orbit coupling Fermi sheets at 0 K, with their orbits in a magnetic field, in our DFT code (5 atoms): 17 s on 16 vCPUs (Intel Xeon).", "PBEsol Fermi sheets at 295 K, for the sum over their triangles, in our DFT code, 2 runs (5 atoms): 12 to 32 s each on 16 vCPUs (Intel Xeon)."]}